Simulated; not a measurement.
{"formula": "LaCuZr2N4", "space_group": "Cmcm", "property": "relaxed structure and formation energy", "method": {"name": "r²SCAN", "program": "dft", "known_error": "On compounds other than oxides and halides in our tests, it missed measured formation enthalpies by 0.06 eV per atom and volumes by 1.6% on average. Its competing phases and elements may have used any of our builds. Put on one zero, their energies agreed within 0.13 meV per atom in nine of ten, but about one magnetic run in fifty ended in another state."}, "notes": ["A learned potential took the relaxation's first steps, and DFT finished it. No distortion of lower symmetry was looked for, except any that an order of spins or orbitals brings, so the crystal may be unstable against one.", "The hull is built from a list of measured and predicted phases of these elements, in the same method. Most of those were relaxed by a learned potential and then loosely by DFT, which in a few left the potential's cell as it was.", "In our tests the cohesive energies of 22 transition metals missed by 0.4 eV per atom on average, and a compound carries its elements' errors in proportion.", "A label such as N1 counts that element's sites, in the structure's order.", "Our list of phases has no other structure of this formula, so none was compared."], "caution": "Some of these results are doubtful; see the notes after them.", "structure": {"cell": {"a": 3.328, "b": 11.035, "c": 11.243}, "sites": [["La", "4c", 0, 0.1023, 0.25], ["Cu", "4c", 0, 0.838, 0.25], ["Zr", "8f", 0, 0.3655, 0.0555], ["N", "4a", 0, 0, 0], ["N", "4c", 0, 0.4424, 0.25], ["N", "8f", 0, 0.264, 0.6066]], "relaxed_in": "r²SCAN", "before_relaxation": {"source": "a calculated one from the Alexandria database", "space_group": "Cmcm", "cell": {"a": 3.344, "b": 11.088, "c": 11.308}, "sites": [["La", "4c", 0, 0.1034, 0.25], ["Cu", "4c", 0, 0.8394, 0.25], ["Zr", "8f", 0, 0.366, 0.055], ["N", "4a", 0, 0, 0], ["N", "4c", 0, 0.4445, 0.25], ["N", "8f", 0, 0.265, 0.608]]}}, "values": {"formation_energy_eV_per_atom": -1.488, "energy_above_hull_meV_per_atom": 0, "cohesive_energy_eV_per_atom": 6.28, "band_gap_eV": 0.33, "gap_is_direct": false, "least_direct_gap_eV": 0.38, "density_g_per_cm3": 7.09, "volume_Å3_per_atom": 12.9, "magnetic_order": "none", "dimensions_of_bonding": 3, "is_polar": false, "nearest_neighbours_Å": {"Cu–N": 1.97, "Zr–N": 2.14, "La–N": 2.43}, "neighbours": {"La": "8 N (2 at 2.43, 4 at 2.75 and 2 at 3.03 Å, the nearest two 87° apart), 3 Cu (1 at 2.92 and 2 at 3.09 Å), 2 La at 3.33 Å and 10 Zr (2 at 3.64, 4 at 3.79 and 4 at 3.83 Å)", "Cu": "4 N (2 at 1.97 and 2 at 2.02 Å), 4 Zr at 2.76 Å and 3 La (1 at 2.92 and 2 at 3.09 Å) [CuN₄ tetrahedron]", "Zr": "6 N at 2.14 to 2.35 Å, 2 Cu at 2.76 Å, 5 Zr (1 at 3.22, 2 at 3.29 and 2 at 3.33 Å) and 5 La (1 at 3.64, 2 at 3.79 and 2 at 3.83 Å) [ZrN₆ octahedron, angles 83 to 96°]", "N1": "4 Zr at 2.32 Å and 2 La at 3.03 Å", "N2": "2 Cu at 2.02 Å (111° apart), 2 Zr at 2.35 Å and 2 La at 2.43 Å", "N3": "1 Cu at 1.97 Å, 3 Zr (1 at 2.14 and 2 at 2.27 Å) and 2 La at 2.75 Å"}, "shortest_distances_of_other_pairs_Å": {"Cu–Cu": 3.33}, "lowest_mixture_of_other_formulas": [{"formula": "LaZr4N6", "space_group": "Cmcm", "share_of_atoms": 0.688, "formation_energy_eV_per_atom": -1.876, "structure_is_from": "Alexandria"}, {"formula": "LaN2", "space_group": "C2/c", "share_of_atoms": 0.188, "formation_energy_eV_per_atom": -1.047, "structure_is_from": "OQMD"}, {"formula": "Cu", "share_of_atoms": 0.125}], "energy_above_that_mixture_meV_per_atom": -2}, "notes_on_the_results": {"notes": ["With a gap as narrow as this crystal's, r²SCAN can put the wrong valley lowest, as it does in Ge.", "Through its 8 N, La shares faces with 2 La, edges with 3 Cu and 10 Zr, and corners with 2 La, 2 Cu and 4 Zr. Through its 4 N, Cu shares edges with 3 La and 4 Zr, and corners with 2 La, 2 Cu (Cu–N–Cu 111°) and 2 Zr. Through its 6 N, Zr shares edges with 5 La, 2 Cu and 5 Zr, and corners with 2 La, 1 Cu and 3 Zr (Zr–N–Zr 138 to 180°).", "The formation energy is relative to double hcp La, fcc Cu, ω-Zr (lower in r²SCAN than its usual form) and N₂ molecules.", "No moments survive from a start with parallel spins.", "The band gap is indirect, from Γ to the zone-boundary point k = (0, 1, 0.5). The least direct gap lies at a point near k = (0, 0.75, 0). Here k is in the reciprocal axes of the conventional cell.", "In r²SCAN, a gap as narrow as this crystal's is often half the real one, or less."]}, "run_times": {"relaxation_and_ground_state": ["The learned potential PET-MAD, first guess at the structure, which DFT may not use (16 atoms): 14 s on 4 vCPUs (AMD EPYC).", "r²SCAN single point, 4 runs (16 atoms): from 12 s (80 k-points, light settings) to 25 s (192 k-points) on 4 vCPUs (AMD EPYC), summing to 75 s.", "r²SCAN relaxation (16 atoms, 96 k-points, 6 steps): 11 s on 16 vCPUs (AMD EPYC).", "r²SCAN single point with band energies (16 atoms, 180 k-points, bands at 130 k-points): 12 s on 16 vCPUs (AMD EPYC).", "r²SCAN single point with band energies (16 atoms, 180 k-points, bands at 23 k-points): 21 s on 4 vCPUs (AMD EPYC).", "Together these used 13 vCPU-minutes."]}}